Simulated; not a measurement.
{"formula": "MgGeAs2", "space_group": "I-42d", "property": "core-level shift in X-ray photoemission", "of": {"line": "Mg 2p", "reference": "magnesium, in space group 194"}, "method": {"name": "r²SCAN without spin–orbit coupling, with a core electron taken out of one atom in a supercell of 64 atoms, and the valence electrons relaxed (ΔSCF). Our own script subtracts the reference crystal's result", "program": "VASP 6.6.1, with our DFT code and pydefect 0.10.1 for a charged supercell's images", "known_error": "In our tests on 31 lines of mostly covalent crystals with a gap and no oxygen or halogen, it missed the measured shifts by 0.3 eV on average, usually too high, and by about 0.9 in diamond, AlN and ZnS, while in ionic oxides most shifts were about 1 eV too high."}, "notes": ["The hole leaves the supercell charged. The screening part includes a correction of +0.18 eV for its periodic images, with the electrons' permittivity of 9.7 to 10.6 that our DFT code gives in r²SCAN.", "Counted from the valence band's top, as the known error's measurements of such crystals are too, a shift tells as much of that top as of the atom's charge. Counted from the Fermi level, as most spectra are, the line would lie higher by up to that top's real distance from the conduction band. The top is r²SCAN's, whose error differs between kinds of state, so a small shift between two crystals with unlike tops may be the functional's.", "A positive shift is a higher binding energy than the reference's. The initial-state part is from the level's depth in the ground state, and the screening part is positive where the hole is screened less well than in the reference. Satellites, vibrations and surfaces are left out.", "The level's depth is from the crystal's own cell, and the screening part from two runs of the supercell with the same settings, with the hole and without. There the hole's atom is a species of its own, and the others may have softer PAW files.", "The reference was calculated at its measured structure.", "The remaining notes are on the crystal's structure and ground state.", "The gap in r²SCAN is typically 20 to 30% too narrow, by our tests."], "values": {"binding_energy_from_the_valence_band_top_eV": 49.41, "binding_energy_shift_eV": -0.09, "initial_state_part_eV": -0.84, "screening_part_eV": 0.75, "counted_from": "the valence band's top", "reference_counted_from": "the Fermi level"}, "structure": {"cell": {"a": 5.963, "c": 11.097}, "sites": [["Mg", "4a", 0, 0, 0], ["Ge", "4b", 0, 0, 0.5], ["As", "8d", 0.2753, 0.25, 0.125]], "relaxed_in": "r²SCAN", "starting_structure": "a calculated one from the Materials Project"}, "ground_state": {"method": "r²SCAN", "program": "our DFT code", "energy_above_hull_meV_per_atom": 8, "magnetic_order": "none"}, "run_times": {"this_property": ["Our DFT code, r²SCAN DFPT permittivity and Born charges with their ground state (8 atoms, 200 k-points, 720-point k-mesh for the field's response in a reduced basis): 10 min on 16 vCPUs (AMD EPYC).", "pydefect, image-charge correction: 2 s on 4 vCPUs (Intel Xeon).", "Its runs, timed or not, include those on its reference."]}}